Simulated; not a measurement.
{"material": "amorphous Zn₇₅Sn₁₆Ge₉ oxide", "nominal_atomic_percent": {"Ge": 4.0, "O": 55.56, "Sn": 7.11, "Zn": 33.33}, "how_its_cells_were_made": "The learned potential PET-MAD-S 1.6 cooled 6 melts of about 99 atoms (starting temperature 2400 to 2600 K) at 53 to 58 K/ps, with its pressure corrected to DFT's, to 45% of their starting temperature, and then to 300 K in a few ps. VASP, in r²SCAN+rVV10 without spin, then relaxed each glass's atoms and volume at 0 K. Springs kept the hot anions from pairing. So fast a quench leaves more disorder than a real glass has, and the composition may really crystallise or unmix.", "cells": 6, "density": {"method": "The volume that VASP's r²SCAN+rVV10 gave after the learned potential's quench.", "known_error": "It was 4% from the measured density (root mean square) in 45 oxide glasses and dense films.", "g_per_cm3": 5.7}, "thermal_conductivity": {"method": "Calculated by the harmonic theory of Allen and Feldman, in r²SCAN+rVV10 without spin, by our plane-wave PAW DFT code. That relaxed each cell's atoms again at its volume, to 0.003 eV/Å, and found its force constants by perturbation theory, at 500 eV and Γ. They were interpolated to 4×4×4 wavevectors, with the long-ranged forces of the Born charges. A mode's diffusivity sums its couplings to the others by the heat flux, and we gave that sum's delta function a Gaussian's standard deviation of 0.96 to 0.99 meV, which is four spacings of the lower half of the modes. The modes have Bose–Einstein statistics, and the structure is frozen at every temperature. Anharmonicity, the long free paths of sound waves, any electrons' heat and a film's interfaces are left out.", "known_error": "It usually reads low, and it failed its check on films. For about 55 bulk oxide glasses at room temperature, it gave a median 0.8 of the measured value, and 0.65 to 1.1 for eight in ten. About a quarter of those were measured as diffusivities, which we multiplied by our own heat capacities. For 19 oxide and nitride films the median was 0.8 too, but that range was 0.5 to 1.6, and it predicted the changes between one laboratory's films no better than assuming none. In–Zn and In–Ga–Zn oxides read 0.45 to 0.75, and no oxide of Hf or Zr could be checked. Other temperatures are nearly unchecked, and the cold values can be much lower still, as Si₃N₄'s was at 100 K.", "numerical_tests": "In tests on three to fourteen oxide cells each, other k-points, a higher cutoff or HSE06 moved the value at 300 K by under 2%. Twice the atoms moved Al₂O₃'s by 2%, and SiO₂'s by −1 ± 8%. VASP's force constants, with our own sum, agreed within 3% in two cells.", "at_300_k_w_per_m_k": 0.77, "its_standard_error_over_the_cells": 0.02, "by_cell_at_300_k_w_per_m_k": {"1": 0.743, "2": 0.767, "3": 0.782, "4": 0.83, "5": 0.797, "6": 0.702}, "thermal_diffusivity_at_300_k_mm2_per_s": 0.29, "by_temperature_w_per_m_k": {"100 K": 0.463, "150 K": 0.591, "200 K": 0.675, "250 K": 0.732, "300 K": 0.77, "400 K": 0.816, "500 K": 0.841, "600 K": 0.856}}, "minimum_thermal_conductivity": {"method": "Cahill and Pohl's formula, for comparison, with the speeds of sound from Voigt's averages of VASP's r²SCAN+rVV10 elastic constants. For those a learned potential proposed how the ions follow a strain.", "known_error": "For about 75 oxides and nitrides, the value at 300 K was a median 1.0 times the measured one, and 0.7 to 1.6 for eight in ten. Such cells' Young's moduli average about a fifth under the measured ones, so the speeds are probably a tenth low.", "longitudinal_and_transverse_speeds_km_per_s": [5.18, 2.58], "at_300_k_w_per_m_k": 0.96, "at_high_temperature_w_per_m_k": 1.1}, "thermodynamics": {"method": "Our harmonic sums over the same r²SCAN+rVV10 modes of our DFT code, at constant volume.", "known_error": "They weren't checked against measurements. They leave out anharmonicity, expansion, the glass transition and the configurational entropy.", "heat_capacity_j_per_g_k": {"100 K": 0.217, "150 K": 0.308, "200 K": 0.378, "250 K": 0.429, "300 K": 0.465, "400 K": 0.512, "500 K": 0.538, "600 K": 0.553}, "vibrational_entropy_at_300_k_j_per_k_and_mole_of_atoms": 22.3, "zero_point_energy_mev_per_atom": 62.2}, "vibrations": {"method": "Our sums over the same harmonic r²SCAN+rVV10 modes and Allen–Feldman diffusivities of our DFT code, with the cells pooled. A participation ratio is 1 where all atoms share a mode's energy equally.", "known_error": "They weren't checked against measurements. In four cells of various glasses, VASP's wavenumbers agreed within about 5 cm⁻¹ (root mean square). So small a cell describes the lowest band poorly, and overstates a localised mode's participation ratio.", "columns": ["per cent of the modes", "their mean diffusivity in mm²/s", "per cent of the conductivity at 300 K", "their mean participation ratio at Γ", "per cent of the infrared intensity at Γ, by the Born charges of every cell"], "by_wavenumber_per_cm": {"0 to 50": [1.8, 0.823, 6.5, 0.17, 0.2], "50 to 100": [10.1, 0.431, 18.9, 0.31, 1.1], "100 to 150": [13.5, 0.384, 22.1, 0.35, 2.1], "150 to 200": [9.8, 0.357, 14.5, 0.39, 3.6], "200 to 250": [8.5, 0.299, 10.1, 0.4, 4.5], "250 to 300": [7.4, 0.196, 5.5, 0.37, 5.3], "300 to 350": [5.9, 0.153, 3.2, 0.27, 9.6], "350 to 400": [5.5, 0.166, 3.1, 0.23, 14.6], "400 to 450": [6.1, 0.186, 3.6, 0.22, 13.7], "450 to 500": [6.6, 0.213, 4.1, 0.24, 13.7], "500 to 550": [6.2, 0.206, 3.4, 0.22, 8.7], "550 to 600": [5.4, 0.179, 2.3, 0.18, 6.7], "600 to 650": [4.5, 0.151, 1.5, 0.14, 4.6], "650 to 700": [3.2, 0.084, 0.5, 0.09, 3.0], "700 to 750": [2.4, 0.067, 0.3, 0.06, 3.4], "750 to 800": [2.3, 0.055, 0.2, 0.05, 3.6], "800 to 850": [0.8, 0.033, 0.0, 0.03, 1.2], "850 to 900": [0.1, 0.017, 0.0, 0.01, 0.2], "900 to 950": [0.1, 0.011, 0.0, 0.01, 0.1]}}, "dielectric_response": {"method": "Perturbation theory in r²SCAN+rVV10 by our DFT code, on a shifted 2×2×2 mesh, with the ions' part from the harmonic modes at Γ. One soft mode can dominate that part in a cell, so these are medians over every cell.", "known_error": "These weren't themselves checked against measurements. In 356 oxide cells both constants were a median 2% above those of a method in VASP, whose static constant erred by about 25% against measured oxides. That one was 1.6 to 1.8 times too high for five of nine films with much La or Zr, and only 0.4 to 0.6 of the four highest measured constants, those of Nb₂O₅, SrTa₂O₆, LaLuO₃ and a bismuth borate.", "electronic_dielectric_constant": 4.1, "static_dielectric_constant": 12.7, "mean_born_charges_e": {"Ge": 3.36, "O": -2.02, "Sn": 3.87, "Zn": 2.14}}, "run_times": ["r²SCAN+rVV10 relaxation, perturbation theory with a field and Allen–Feldman sums in our DFT code, 6 runs (99 atoms): 546 to 699 s each on 16 vCPUs (AMD EPYC, Intel Xeon)."]}